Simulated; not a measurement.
{"formula": "K2PdS2", "space_group": "Immm", "property": "spin–orbit splittings at the band edges", "method": {"name": "r²SCAN with spin–orbit coupling", "program": "our DFT code", "known_error": "In our tests on 11 semiconductors with no atom heavier than tellurium, r²SCAN's split-off energies were typically 5% under the measured ones (in Carrier and Wei, arXiv:cond-mat/0403409), while its gaps are usually too narrow, and its spin splittings have had only one test against measurement (Sakano et al., arXiv:1205.3005)."}, "notes": ["The bands, and so the gap, were made self-consistent with spin–orbit coupling, with no atom moved.", "The crystal has an inversion, which with time reversal keeps every level twofold, so no band's spins are split.", "Coordinates of k are in the reciprocal axes of the conventional cell.", "The remaining notes are on the crystal's structure and ground state.", "The gap in r²SCAN is typically 20 to 30% too narrow, by our tests."], "caution": "The crystal's structure or ground state is in some doubt; see the notes after the results.", "structure": {"cell": {"a": 3.614, "b": 7.143, "c": 9.363}, "sites": [["K", "4i", 0, 0, 0.3085], ["Pd", "2b", 0, 0.5, 0.5], ["S", "4g", 0, 0.2172, 0]], "relaxed_in": "r²SCAN", "starting_structure": "a calculated one from the Materials Project"}, "values": {"r²SCAN_gap_without_the_coupling_eV": 1.3, "r²SCAN_gap_with_the_coupling_eV": 1.3, "valence_top_at": "near k = (0, 0.01, 1)", "conduction_bottom_at": "near k = (0.26, 0.51, 0)", "valence_spin_splitting_meV": 0, "valence_spin_splitting_coefficient_α_eV_Å": 0, "conduction_spin_splitting_meV": 0, "conduction_spin_splitting_coefficient_α_eV_Å": 0}, "ground_state": {"method": "r²SCAN", "program": "our DFT code", "energy_above_hull_meV_per_atom": 0, "magnetic_order": "none"}, "repeats": [{"of": "a study of the band edges with spin–orbit coupling", "report": ["VASP calculated the crystal again in r²SCAN with spin–orbit coupling, self-consistently and with no atom moved. VASP's levels were taken at the k-points of our DFT code's edges. The bands without the coupling are our DFT code's.", "Band gap with the coupling: 1.29 eV, indirect, from a point near k = (0, 0.01, 1) to a point near k = (0.26, 0.51, 0). Here k is in the reciprocal axes of the conventional cell.", "Without the coupling, neither edge is a threefold level that lies clear of the other bands, so no split-off energy is given.", "The crystal has an inversion, which with time reversal keeps every level twofold, so no band's spins are split."]}], "notes_on_the_results": {"notes": ["Without the coupling, neither edge is a threefold level that lies clear of the other bands, so no split-off energy is given.", "The remaining notes are on the crystal's structure and ground state.", "Learned potentials relaxed some other structures of this formula and put them higher, and DFT didn't calculate them, so one may still be lower."]}, "run_times": {"this_property": ["Our DFT code, r²SCAN+SOC single point with band energies (5 atoms, 80 k-points, with a search for the band edges over many further k-points): 5 s on 16 vCPUs (AMD EPYC)."]}}